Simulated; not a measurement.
{"formula": "Sb2S3", "space_group": "Pnma", "property": "the elastic constants, and the bulk, shear and Young's moduli", "method": {"name": "small strains, starting from the crystal as relaxed in optB88-vdW", "program": "VASP 6.6.1", "run_in": "optB88-vdW", "as_run": ["VASP strained the relaxed crystal, in optB88-vdW."], "by_quantity": ["bulk modulus: optB88-vdW, Hill's mean"], "in_general": "The cell is strained slightly along each independent direction, its atoms are relaxed, and the elastic constants are read from the stresses, in the ground state's own method and magnetic order. The moduli are Hill's means for a dense polycrystal at 0 K. They say how a perfect crystal gives at first, and nothing of when it yields or breaks. Our DFT code, VASP or ABINIT gives the forces and stresses, and our own scripts fit the constants to them. Outside our DFT code they also relax the atoms, and they correct VASP's stress for its cutoff.", "caveats": ["The moduli of chains, molecules or separate atoms can depend strongly on how dispersion forces are treated. In our tests on seven such crystals, rVV10 multiplied r²SCAN's bulk modulus by 1.0 to 2.1, most in a noble gas and least in those with hydrogen bonds."]}, "notes": ["VASP strained the relaxed crystal, in optB88-vdW.", "The moduli of chains, molecules or separate atoms can depend strongly on how dispersion forces are treated. In our tests on seven such crystals, rVV10 multiplied r²SCAN's bulk modulus by 1.0 to 2.1, most in a noble gas and least in those with hydrogen bonds."], "caution": "Some of these results are doubtful; see the notes after them.", "structure": {"cell": {"a": 11.513, "b": 3.893, "c": 11.209}, "sites": [["Sb", "4c", 0.0265, 0.25, 0.1728], ["Sb", "4c", 0.3506, 0.25, 0.9645], ["S", "4c", 0.0498, 0.25, 0.6251], ["S", "4c", 0.2076, 0.25, 0.308], ["S", "4c", 0.3757, 0.25, 0.5591]], "relaxed_in": "optB88-vdW", "starting_structure": "a measured one from the Crystallography Open Database"}, "values": {"bulk_modulus_in_GPa": 29, "shear_modulus_in_GPa": 15, "Young's_modulus_in_GPa": 38}, "notes_on_the_results": {"notes": ["Elastic constants in GPa (atoms relaxed under strains of about 1%, x along a and y in the plane of a and b): C₁₁ = 32.1, C₁₂ = 17.4, C₁₃ = 15.1, C₂₂ = 89.5, C₂₃ = 25.2, C₃₃ = 49.2, C₄₄ = 28.7, C₅₅ = 14.3, C₆₆ = 6.3.", "A polycrystal, by Hill's mean: bulk modulus 28.9 GPa, shear modulus 15.1 GPa, Young's modulus 38.5 GPa, Poisson's ratio 0.28. The crystal is so anisotropic that the mean is only a rough guide, since Reuss's and Voigt's bounds put the shear modulus between 12.7 and 17.4 GPa."]}, "run_times": {"this_calculation": ["The learned potential PET-OMat, finite-difference Hessian to precondition DFT's relaxation, 7 runs (20 atoms): 10 to 13 s each on 4 vCPUs (Intel Xeon), summing to 77 s.", "VASP, optB88-vdW relaxation in a fixed cell for the elastic constants, 7 runs (20 atoms, 40 k-points): from 3.9 min (2 steps) to 11 min (4 steps) on 32 vCPUs, summing to 53 min.", "Together these used 29 vCPU-hours."]}}